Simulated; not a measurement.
{"formula": "Cs2NaTlCl4", "space_group": "P2/m", "property": "effective masses", "method": {"name": "r²SCAN+rVV10 without spin–orbit coupling or phonons, as the bare bands' conductivity masses, averaged over each edge's carriers at 300 K", "program": "The DFT code and BoltzTraP2 26.3.1", "known_error": "Without spin–orbit coupling, masses in compounds of Tl, Pb, Bi, Po or At can be far off, and in our tests on two lead chalcogenides were about four times the measured ones or more."}, "notes": ["A carrier's mass is the harmonic mean over directions.", "The distance to the next band is the least at one k-point, among the states within 0.1 eV of the edge.", "Spin–orbit coupling on its heavy atoms can change the masses markedly.", "Coordinates of k are in the reciprocal axes of the conventional cell.", "The remaining notes are on the crystal's structure and ground state.", "Without spin–orbit coupling, the gap in r²SCAN+rVV10 of a halide of Tl or Pb is typically about 10% too narrow.", "With spin–orbit coupling a gap in r²SCAN+rVV10 is usually too narrow, so it needn't be nearer the real one than the gap without."], "values": {"electron_mass_mₑ": 0.72, "electron_masses_by_direction_mₑ": {"along b": 0.57, "at 3° from the normal to the bc plane": 0.77, "at 3° from c": 0.89}, "electron_density_of_states_mass_mₑ": 0.7, "effective_density_of_conduction_states_at_300_K_per_cm3": 1.5e+19, "conduction_bottom_at": "zone-boundary point k = (0, 0, 0.5)", "distance_to_the_next_conduction_band_eV": 0.97, "hole_mass_mₑ": 1.8, "hole_masses_by_direction_mₑ": {"at 4° from a": 1.3, "along b": 2.0, "at 4° from the normal to the ab plane": 2.4}, "hole_density_of_states_mass_mₑ": 1.8, "effective_density_of_valence_states_at_300_K_per_cm3": 6.2e+19, "valence_top_at": "zone-boundary point k = (0, 0.5, 0.5)", "distance_to_the_next_valence_band_eV": 1.05}, "structure": {"cell": {"a": 7.909, "b": 4.515, "c": 7.955, "beta": 108.7}, "sites": [["Cs", "1a", 0, 0, 0], ["Cs", "1e", 0.5, 0.5, 0], ["Na", "1f", 0, 0.5, 0.5], ["Tl", "1g", 0.5, 0, 0.5], ["Cl", "2m", 0.2204, 0, 0.7074], ["Cl", "2n", 0.24, 0.5, 0.2879]], "relaxed_in": "r²SCAN+rVV10", "starting_structure": "a calculated one from the Alexandria database"}, "ground_state": {"method": "r²SCAN+rVV10", "program": "dft", "energy_above_hull_meV_per_atom": 74, "magnetic_order": "none"}, "run_times": {"this_property": ["r²SCAN+rVV10 single point with band energies, 5 runs (8 atoms, 32 k-points): from 9 s (bands at 293 k-points) to 14 s (bands at 320 k-points) on 16 vCPUs (Intel Xeon), summing to 53 s.", "BoltzTraP2, band interpolation and Boltzmann transport (8 atoms, 2 bands, 581 irreducible k-points): 5 s on 4 vCPUs (AMD EPYC).", "Together these used 14 vCPU-minutes."]}}